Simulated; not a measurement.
{"formula": "Ba2Nd2Fe4O11", "space_group": "Cmmm", "property": "altermagnetism and spin splitting", "method": {"name": "r²SCAN+U (U = 2.5 eV on Fe)", "program": "our DFT code", "known_error": "Its classing of a given order agreed with a second analysis for all 137 antiferromagnets in our tests, so it is as sure as the calculated order and structure."}, "notes": ["The class leaves out the moments of the 4f electrons that are held in the core, and so holds only while those have no order of their own.", "The remaining notes are on the crystal's structure and ground state.", "Nd is calculated as trivalent, with its 4f electrons held in the core, so their moment and levels are left out. Its PAW file is pslibrary's, regenerated with an added f projector that was set by agreement with VASP.", "In our tests on oxides, the gap in r²SCAN with a U missed measured ones by 0.5 eV on average, and was about as often too wide as too narrow.", "r²SCAN+U can choose the wrong magnetic order, or give one to a crystal that really has none."], "structure": {"cell": {"a": 7.989, "b": 15.591, "c": 3.905}, "sites": [["Ba", "4e", 0.25, 0.25, 0], ["Nd", "4g", 0.27, 0, 0], ["Fe", "4j", 0, 0.125, 0.5], ["Fe", "4j", 0, 0.3761, 0.5], ["O", "2c", 0.5, 0, 0.5], ["O", "4i", 0, 0.0922, 0], ["O", "4i", 0, 0.3818, 0], ["O", "4j", 0, 0.2473, 0.5], ["O", "8q", 0.2411, 0.1055, 0.5]], "relaxed_in": "r²SCAN+U (U = 2.5 eV on Fe)", "starting_structure": "a measured one from the Crystallography Open Database"}, "values": {"is_altermagnet_without_4f_moments": false, "largest_spin_moment_within_a_sphere_without_4f_moments_μB": 3.83}, "ground_state": {"method": "r²SCAN+U", "program": "our DFT code", "energy_above_hull_meV_per_atom": 2, "magnetic_order_without_4f_moments": "antiferromagnetic"}, "notes_on_the_results": {"notes": ["In the calculated order, spins are opposed in all of the Fe2–Fe2 pairs at 3.86 Å and in all of the Fe1–Fe1 pairs at 3.90 Å. An element's sites are numbered as they come in the structure. The real crystal's pattern can be another.", "It isn't an altermagnet, since a translation takes one spin's atoms to the other's, which makes the two spins' bands the same at every k-point. None of the orders that were searched is one.", "The remaining notes are on the crystal's structure and ground state.", "The crystal's relaxation began in space group Pmna with 38 atoms in the primitive cell, and ended within 0.03 Å of the higher symmetry of space group Cmmm."]}}